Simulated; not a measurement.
{"formula": "YIrGe2", "space_group": "Immm", "property": "Bader charges", "method": {"name": "r²SCAN, with Bader's analysis of the density", "program": "our DFT code", "known_error": "In our tests on over 100 crystals, our DFT code's and VASP's mean charges of an element differed by 0.01 e in the median, and by about 0.3 e at most, in perchlorates, where our DFT code's match a calculation with all the electrons."}, "notes": ["Sites are numbered by element in the order of the structure's list, and are given only where an element's atoms differ by 0.05 e or more.", "A Bader charge is not an oxidation state: in a salt it's usually smaller, and in an alloy it also counts how the atoms share the space.", "Our own script averages the atoms' charges, and gives any maximum of the density on a bond between two like atoms of a non-metal or metalloid to those atoms.", "Electrons between the atoms, as in an electride, count as an atom's unless the density has a maximum there.", "The values leave out spin–orbit coupling."], "values": {"mean_charges_e": {"Y": 1.75, "Ir": -1.42, "Ge": -0.17}, "charges_of_unlike_sites_e": {"Y1": 1.8, "Y2": 1.7, "Ge1": -0.12, "Ge2": -0.6, "Ge3": 0.03}, "mean_basin_volumes_Å3": {"Y": 15.2, "Ir": 23.3, "Ge": 18.6}}, "structure": {"cell": {"a": 4.267, "b": 8.836, "c": 16.075}, "sites": [["Y", "4g", 0, 0.2396, 0], ["Y", "4i", 0, 0, 0.2058], ["Ir", "8l", 0, 0.2485, 0.3546], ["Ge", "4i", 0, 0, 0.4224], ["Ge", "4j", 0.5, 0, 0.0767], ["Ge", "8l", 0, 0.346, 0.201]], "relaxed_in": "r²SCAN", "starting_structure": "a calculated one from the Materials Project"}, "ground_state": {"method": "r²SCAN", "program": "our DFT code", "energy_above_hull_meV_per_atom": 0, "magnetic_order": "none"}, "run_times": {"this_property": ["Our DFT code, r²SCAN single point with Bader charges (16 atoms, 288 k-points): 22 s on 16 vCPUs (AMD EPYC)."]}}